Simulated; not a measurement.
{"formula": "LiPbSbS3", "space_group": "P2_1/m", "property": "effective masses", "method": {"name": "r²SCAN without spin–orbit coupling or phonons, as the bare bands' conductivity masses, averaged over each edge's carriers at 300 K", "program": "The DFT code and BoltzTraP2 26.3.1", "known_error": "Without spin–orbit coupling, masses in compounds of Tl, Pb, Bi, Po or At can be far off, and in our tests on two lead chalcogenides were about four times the measured ones or more."}, "notes": ["A carrier's mass is the harmonic mean over directions.", "The distance to the next band is the least at one k-point, among the states within 0.1 eV of the edge.", "Spin–orbit coupling on its heavy atoms can change the masses markedly.", "Coordinates of k are in the reciprocal axes of the conventional cell.", "The remaining notes are on the crystal's structure and ground state.", "Without spin–orbit coupling, the gap in r²SCAN of a compound of Pb, Bi or Po can be far wider than the real one, as it is in PbTe and Bi₂Te₃.", "With spin–orbit coupling a gap in r²SCAN is usually too narrow, so it needn't be nearer the real one than the gap without."], "structure": {"cell": {"a": 8.511, "b": 3.998, "c": 8.605, "beta": 102.1}, "sites": [["Li", "2e", 0.0792, 0.25, 0.0885], ["Pb", "2e", 0.2251, 0.25, 0.7305], ["Sb", "2e", 0.6819, 0.25, 0.6739], ["S", "2e", 0.1262, 0.25, 0.3758], ["S", "2e", 0.5649, 0.25, 0.3086], ["S", "2e", 0.7946, 0.25, 0.9689]], "relaxed_in": "r²SCAN", "starting_structure": "a calculated one from the Alexandria database"}, "values": {"electron_mass_mₑ": 0.32, "electron_masses_by_direction_mₑ": {"along b": 0.18, "at 9° from a": 0.33, "at 9° from the normal to the ab plane": 1.2}, "electron_mass_within_layers_mₑ": 0.29, "electron_density_of_states_mass_mₑ": 0.61, "effective_density_of_conduction_states_at_300_K_per_cm3": 1.2e+19, "conduction_bottom_at": "near k = (0.11, 0, −0.05)", "distance_to_the_next_conduction_band_eV": 0.16, "hole_mass_mₑ": 0.55, "hole_masses_by_direction_mₑ": {"at 7° from a": 0.37, "along b": 0.47, "at 7° from the normal to the ab plane": 1.5}, "hole_mass_within_layers_mₑ": 0.6, "hole_density_of_states_mass_mₑ": 0.85, "effective_density_of_valence_states_at_300_K_per_cm3": 2e+19, "valence_top_at": "near k = (0.05, 0, −0.33)", "distance_to_the_next_valence_band_eV": 0.13}, "ground_state": {"method": "r²SCAN", "program": "dft", "energy_above_hull_meV_per_atom": 86, "magnetic_order": "none"}, "run_times": {"this_property": ["r²SCAN single point with band energies, 6 runs (12 atoms, 36 k-points): from 6 s (bands at 230 k-points) to 19 s (bands at 320 k-points) on 16 vCPUs, summing to 73 s.", "r²SCAN single point with band energies (12 atoms, 36 k-points, bands at 2 k-points): 10 s on 4 vCPUs (Intel Xeon).", "BoltzTraP2, band interpolation and Boltzmann transport (12 atoms, 4 bands, 772 irreducible k-points): 24 s on 4 vCPUs (AMD EPYC).", "Together these used 22 vCPU-minutes."]}}